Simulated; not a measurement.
{"formula": "Hg3GaBr", "space_group": "C2", "property": "orbital make-up of the electronic states", "method": {"name": "r²SCAN+rVV10, with Löwdin's projections of the states", "program": "our DFT code", "known_error": "In our tests on 61 crystals, our DFT code and VASP agreed within 0.05 eV on a centre and 1 point on a share nine times in ten, but another choice of orbitals often changes a share by 10 to 60% of itself, and typically moves a centre by 0.1 eV, or by 0.3 for an early metal's d and 0.7 for a metal's p."}, "notes": ["Our DFT code projects the states on free atoms' orbitals, made orthogonal by Löwdin's method, and our own script averages over energy, so counts and shares are approximate.", "A shell's centre is the mean energy of the middle 80% of its filled states, over all its element's atoms, and its marks are the means around their 10% and 90% points. Its count includes its share of the bonds, so a formally empty shell has one too.", "Energies are from the Fermi level, and states are counted down to −17 eV. A shell may have gaps between its marks, so its centre is a mean and needn't be a level. Weight in a distant band can pull a mark far out, and the centre too.", "Densities of states are of both spins, and are converged to about 5%, except beside narrow peaks and in dips. Those at the Fermi level are averaged over about 0.1 eV, so beside a steep edge they take in its tail.", "These states are calculated without spin–orbit coupling, which would split Br 4p and Hg 5d."], "caution": "Some of these results are doubtful; see the notes after them.", "structure": {"cell": {"a": 11.239, "b": 8.429, "c": 5.618, "beta": 89.27}, "sites": [["Hg", "4c", -0.0884, 0, 0.3144], ["Hg", "4c", -0.0855, 0.5834, 0.3175], ["Hg", "4c", 0.1574, 0.8035, 0.2585], ["Ga", "4c", 0.2654, 0.5821, 0.9739], ["Br", "4c", 0.1174, 0.2937, 0.2558]], "relaxed_in": "r²SCAN+rVV10", "starting_structure": "a calculated one from the Alexandria database"}, "values": {"filled_shells": {"Hg 5d": {"electrons_per_atom": 9.9, "centre_eV": -7.28, "lower_mark_eV": -8.1, "upper_mark_eV": -6.7}, "Ga 4s": {"electrons_per_atom": 1.7, "centre_eV": -5.91, "lower_mark_eV": -9.0, "upper_mark_eV": -1.1}, "Ga 4p": {"electrons_per_atom": 2.3, "centre_eV": null, "lower_mark_eV": null, "upper_mark_eV": -0.7}, "Br 4p": {"electrons_per_atom": 5.5, "centre_eV": -3.47, "lower_mark_eV": -5.8, "upper_mark_eV": -2.2}}, "states_at_the_fermi_level_per_eV_per_atom": 0.21, "mean_states_per_eV_per_atom_in_ranges_from_the_fermi_level": {"−1.5 to 0 eV": 0.19, "−0.3 to 0 eV": 0.18, "0 to 0.3 eV": 0.2, "0 to 1.5 eV": 0.31}, "shares_at_the_fermi_level_percent": {"Ga 4p": 34, "Ga 4s": 12, "Br 4p": 7, "Hg 5d": 3, "the rest": 44}, "states_at_the_fermi_level_per_eV_per_atom_of_its_element": {"Hg 5d": 0.01, "Ga 4s": 0.12, "Ga 4p": 0.36, "Br 4p": 0.078}}, "ground_state": {"method": "r²SCAN+rVV10", "program": "our DFT code", "energy_above_hull_meV_per_atom": 69, "magnetic_order": "none"}, "notes_on_the_results": {"notes": ["Part of Ga 4p lies far down, among the s bands, which pull its lower mark down to −9.2 eV, and can pull its centre too, which comes out at −3.83 eV, so neither is given as a value.", "Within 1.5 eV of the Fermi level the density of states, per eV and atom and averaged over about 0.1 eV, is highest (0.40) at +1.00 eV. Within 1.5 eV of the Fermi level it is lowest (0.14) at −1.15 eV.", "The rest of the states lies in shells that aren't named, such as most elements' outer s, or in no orbital, as between the atoms. At the Fermi level it is so large that the named shells are a poor description. Most metals' empty p shells aren't projected on, so their neighbours' counts and shares take in part of that weight.", "The remaining notes are on the crystal's structure and ground state.", "The crystal's relaxation moved far from the starting structure."]}, "run_times": {"this_property": ["Our DFT code, r²SCAN+rVV10 single point with density of states (10 atoms, 252 k-points, 1,200-point k-mesh for the density of states): 1.8 min on 16 vCPUs (Intel Xeon)."]}}